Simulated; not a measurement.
{"formula": "CuZnCr4Se8", "space_group": "F-43m", "property": "surface energy and work function", "of": {"face": "(1 1 0)", "termination": "half a plane of Se, with half a plane of Cr at 0.16 Å, half a plane of Se at 0.24 Å and CuZnCr2Se4 at 1.99 Å beneath it as cut"}, "method": {"name": "r²SCAN on a slab", "program": "dft", "known_error": "In our r²SCAN tests on four faces of Fe and Ni, work functions were 0.25 to 1.0 eV too low, and Fe's mean surface energy matched measurement; other magnets' are untested."}, "notes": ["The slab was started in the crystal's magnetic order, and no other was tried at the face.", "The surface stress is rough: in our test on one face of a metal, it went from 0.8 to 1.9 N/m with the mesh and the thickness.", "The moments are sizes, for each element's outermost atoms, however deep those lie. Each is within a sphere whose radius is about 0.4 of its atom's shortest bond, so a change in that bond at the face changes the value by that alone.", "The cut isn't flat, but goes round some atoms.", "The cut breaks 10.3 Cr–Se (2.54 Å) and 2.6 Cu–Se (2.40 Å) bonds per nm², for the two new faces together.", "The slab is bare and stoichiometric. A learned potential (PET-OMat) chose its cut and starting positions, from which r²SCAN relaxed it. A reconstruction may have been missed, and no other thickness was tried.", "The remaining notes are on the crystal's structure and ground state.", "Without a U, r²SCAN can turn an insulating sulfide or selenide with moments into a metal, as r²SCAN did GaV₄S₈ in our tests, though most such metals had no gap in HSE06 either.", "r²SCAN can give a metal moments that are too large, or that the real one lacks, and can choose the wrong order."], "values": {"surface_energy_J_per_m2": 0.85, "work_function_eV": 5.58, "tensile_surface_stress_averaged_over_directions_N_per_m": 0.2, "outer_atoms_move_out_from_slab_middle_A": {"Se": 0.09}, "moment_within_spheres_of_topmost_atoms_μB": {"Cr": 2.8}, "their_moment_within_spheres_in_the_crystal_μB": {"Cr": 2.9}}, "structure": {"cell": {"a": 10.459}, "sites": [["Cu", "4a", 0, 0, 0], ["Zn", "4c", 0.25, 0.25, 0.25], ["Cr", "16e", 0.6265, 0.6265, 0.6265], ["Se", "16e", 0.3843, 0.3843, 0.3843], ["Se", "16e", 0.8677, 0.8677, 0.8677]], "relaxed_in": "r²SCAN", "starting_structure": "a calculated one from the Materials Project", "slab": {"atoms": 42, "thickness_A": 11.1, "surface_cell": {"a": 7.4, "b": 10.46, "gamma": 90.0}}}, "ground_state": {"method": "r²SCAN", "program": "dft", "energy_above_hull_meV_per_atom": 5, "magnetic_order": "ferromagnetic"}, "notes_on_the_results": {"notes": ["Another cut of this face gives 0.8 J/m², as the mean of its two sides.", "The remaining notes are on the crystal's structure and ground state.", "The ground state's Fermi level lies about 0.3 eV below a gap of about 0.6 eV, with 1 hole between them for every 14 atoms."]}, "run_times": {"this_property": ["The learned potential PET-OMat, first guess at the structure, which DFT may not use (14 atoms): 12 s on 4 vCPUs (AMD EPYC).", "The learned potential PET-OMat, screening and relaxations of candidate slabs, 3 runs (at most 96 atoms): from 85 s (1 face) to 3.8 min (7 faces) on 16 vCPUs (AMD EPYC), summing to 6.8 min.", "r²SCAN relaxation in a fixed cell, 5 runs (spin-polarised, cell with vacuum): from 49 s (28 atoms, 25 k-points, 5 steps) to 4.3 min (56 atoms, 15 k-points, 6 steps) on 16 vCPUs, summing to 14 min.", "r²SCAN single point, 9 runs (spin-polarised): from 78 s (14 atoms, 864 k-points) to 4.4 min (28 atoms, 440 k-points) on 16 vCPUs, summing to 23 min.", "Together these used 12 vCPU-hours.", "These runs were for 5 cuts of its faces together."]}}